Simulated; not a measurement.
{"formula": "Ba2LaPt", "space_group": "Amm2", "property": "electric field gradients and quadrupole couplings", "method": {"name": "r²SCAN+rVV10", "program": "dft", "known_error": "These runs use the DFT code's usual PAW data, as the ground state did."}, "notes": ["The gradients are for atoms at rest. Vzz is the tensor's principal value of largest size. A coupling is the size of eQVzz/h, for the isotope's tabulated quadrupole moment Q (Stone, IAEA, INDC(NDS)-0833, 2021). A site's number counts its element's sites in the structure's order.", "Spin–orbit coupling is left out, which can move the gradients at and beside Pt. In our tests it moved some heavy elements' by next to nothing, and Bi's in Bi₂Se₃ by over half.", "We haven't compared a gradient at Pt with measurement, so the known error doesn't cover it.", "The gradients are those of the magnetic state, whose order, uneven filling of the orbitals or slight distortion can give a site a gradient or an asymmetry that the structure's symmetry forbids. Where it makes a site's atoms differ, the largest is given. An NQR line leaves out the hyperfine field of that order, which would split it."], "caution": "Some of these results are doubtful; see the notes after them.", "values": {"sites": {"Ba1": {"Vzz_1e21_V_per_m2": -6.2, "asymmetry": 0.04, "isotope": "137Ba", "quadrupole_coupling_size_MHz": 35.4, "highest_NQR_line_MHz": 17.7}, "Ba2": {"Vzz_1e21_V_per_m2": 8.61, "asymmetry": 0.96, "isotope": "137Ba", "quadrupole_coupling_size_MHz": 49.1, "highest_NQR_line_MHz": 28.1}, "La": {"Vzz_1e21_V_per_m2": 14.4, "asymmetry": 0.12, "isotope": "139La", "quadrupole_coupling_size_MHz": 71.7, "highest_NQR_line_MHz": 15.3}, "Pt": {"Vzz_1e21_V_per_m2": -25.5, "asymmetry": 0.14, "Vzz_axis": "along c (towards a neighbouring Ba)"}}}, "structure": {"cell": {"a": 4.009, "b": 4.313, "c": 19.721}, "sites": [["Ba", "2a", 0, 0, 0], ["Ba", "2b", 0.5, 0, 0.3112], ["La", "2a", 0, 0, 0.6594], ["Pt", "2b", 0.5, 0, 0.1443]], "relaxed_in": "r²SCAN+rVV10", "starting_structure": "a calculated one from the Alexandria database"}, "ground_state": {"method": "r²SCAN+rVV10", "program": "dft", "energy_above_hull_meV_per_atom": 97, "magnetic_order": "ferromagnetic", "kind_of_order_is_decided_in_this_method": false}, "notes_on_the_results": {"notes": ["The gradient at Pt is what is left of large parts that cancel.", "At Ba1, Ba2 and La, a coarser mesh of k-points may change the gradient by up to a quarter, or by 0.04 × 10²¹ V/m² where it is small.", "Where the asymmetry is near 1, Vzz's sign and axis say little.", "The remaining notes are on the crystal's structure and ground state.", "Another structure of this formula, one from Alexandria in space group P4/nmm, lies 74 meV per atom below the crystal.", "The magnetic order is undecided, since a rougher run with opposed spins, which are slight within the atomic spheres, ended near or below parallel spins and wasn't followed up. DFT often gives a metal weak moments that the real one lacks, so this one's may not be real."]}, "run_times": {"this_property": ["r²SCAN+rVV10 single point with electric field gradients (4 atoms, 6,120 k-points, spin-polarised): 6.0 min on 16 vCPUs (Intel Xeon).", "r²SCAN+rVV10 single point with electric field gradients on a coarser k-mesh as a check (4 atoms, 2,520 k-points, spin-polarised): 4.3 min on 16 vCPUs (Intel Xeon).", "Together these used 2.7 vCPU-hours."]}}